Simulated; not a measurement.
{"title": "A matched pair for the selective deposition of Mo: MoO₂Br₂, with no inhibitor, on oxidised Co and on SiO₂", "precursor": "MoO₂Br₂ [dibromodioxomolybdenum]", "co-reactant": "H₂ [hydrogen]", "series": ["Selective deposition: MoO₂Br₂ [dibromodioxomolybdenum], with no inhibitor, on two surfaces. The first is each member in turn, and the second is amorphous SiO₂ with 4.1 OH per nm²", "Selective deposition: each precursor, with no inhibitor, on two surfaces. The first is wurtzite CoO(0001) with 5.7 bridging OH per nm² (a model of cobalt's native oxide), and the second is amorphous SiO₂ with 4.1 OH per nm²"], "method": "Plane-wave PAW DFT, on periodic slabs. Learned potentials quenched any glass and proposed the poses and paths, and r²SCAN+rVV10 refined the lowest, so it gives the structures, bond lengths and charges. The other functionals' energies are single points on those structures, with hybrids only where the slab has a gap. A lower pose or path may exist, and only a few sorts of first reaction were searched.", "known_errors": "Such calculations failed our test of whether they predict a measured selectivity. A kinetic rule, which we fixed beforehand, turned their energies into a call of growth on one surface, on the other, or with no selectivity. It was right for 22 of 50 published cases (44%), where always saying “no selectivity” is right for 25. Of the 25 selective cases it got 6 and had 3 backwards, and it called 9 of the other 25 selective. Where all the functionals agreed it was right for 19 of 38. On 24 further cases it got 11, as does that same guess. This tests the slabs, the energies and that rule together, and says nothing of any one energy's accuracy. The simpler comparisons of rates that are given here weren't tested themselves, and neither they nor the methods' agreement should be read as a forecast of whether or where a film grows. Each surface is one small, ideal patch, which is taken to stay as it is. A rate is that of the most reactive site that was found, however scarce, so a face with few such sites can seem as reactive as one with many. Steps, grain boundaries, dirt, later reactions, the precursor's decomposition in the gas and the growth of nuclei are left out, so a ratio of first steps' rates isn't a film's selectivity. This method's transition states missed our check against measurements: r²SCAN+rVV10 put 18 of 19, mostly of small molecules on silicon and metals, lower against the gas than experiments do, and was off by 0.38 eV on average (76% of their mean size, or 3.7 decades in a rate at 250 °C), and rev-vdW-DF2 by 0.30 eV (59%). A second check judged r²SCAN+rVV10's mean errors by pass marks that we fixed beforehand. Its measurements are mostly of small molecules, and its desorptions mostly of weakly bound ones, near 200 K. The 55 free-energy barriers to desorption from metals were 22% off, mostly too high, which passes, but is no better than guessing one value for all (rev-vdW-DF2 was 30% off, mostly too low, and misses). Without Au and Ag r²SCAN+rVV10's error is 32%, which would miss. The 31 on bare oxides and graphite were 18% off, which passes (rev-vdW-DF2 was 29% off, and misses). The 20 prefactors of desorption were 1.5 decades off, mostly too high, which only just passes, but is no better than guessing one value for all. The 16 free-energy barriers to a first reaction on metals were 26% off, mostly too low, which misses (rev-vdW-DF2 was 26% off, mostly too low, and misses). The 14 free-energy barriers to a layer's decomposition on metals were 51% off, mostly too high, which misses, and is no better than guessing one value for all (rev-vdW-DF2 was 50% off, and misses). The worst was four times too high, in a perfect layer that left its fragments no free site, and 3 more layers gave no value. The 10 chances that a precursor reacts at a collision were 4.2 decades off, too high in 8, which misses, and is no better than guessing one value for all (rev-vdW-DF2 was 4.0 decades off, too high in 8, and misses). About half of those references are our estimates from the dose that saturates a face, whereas the calculation is for its best site. The 12 chances that H₂ or CH₄ reacts at a collision with a metal were 1.6 decades off, too high in 12, which passes (rev-vdW-DF2 was 1.0 decades off, too high in 10, and passes). The 43 full layers' densities were 27% off, which misses. On metals the outcome was right for 42 of 43 molecules that react on heating, and 18 of 27 that leave whole, which misses. Another 5 of its slowest cases hadn't ended. No rate was checked for a precursor of Mo, Ru or Hf, on a native oxide, or for any precursor on a layer. On the cobalt oxide, rev-vdW-DF2 and optB88-vdW nearly close the slab's gap (to 0.1 and 0.2 eV, against 0.9 in r²SCAN+rVV10 and 2.6 in HSE06-D3(BJ)), so their values there deserve less trust. For two layers' loss by heat they put the products 0.4 to 1.1 eV (18 to 36%) below r²SCAN+rVV10's, where HSE06-D3(BJ) put them 0.3 eV above. The SiO₂ slab isn't in its lowest form. The values here count from the slab as it was prepared, unless they say otherwise.", "definitions": "Energies are electronic ones, in eV, with no zero-point term. A binding energy, a top and a reaction energy count from the surface and the molecule apart, and are negative where they lie lower. A reaction's top is its highest saddle, or what stands in for one, and its products may lie higher still. Its barrier is that top above the whole molecule's bound state, as it's given. No barrier was searched between that state and the gas or a path's start, so the desorption barrier is taken as the binding's size. A reaction's values are those of the site where its path was followed, and its product may lie lower at another. A table of the fastest reaction's rates takes each method's own fastest at each temperature. A star marks what is bound to the surface, and ·H a molecule or ligand that has taken up a hydrogen.", "rates": {"about": "Rates are by transition-state theory, from each named method's energies on r²SCAN+rVV10's structures, with a value for each temperature. The spread is the range of the methods' logarithms. rev-vdW-DF2 and optB88-vdW are close kin, so their agreement shows little. Gases are ideal, with their translation, rigid rotation, symmetry number and spin. Calculated vibrations are r²SCAN+rVV10's harmonic ones, of the whole molecule and of the surface's light atoms that it engages. A small imaginary one counts as real, and any under 50 cm⁻¹ is raised to that. Estimated vibrations come from a rule of ours, which turns a gas's rigid motions into soft vibrations and is fitted to calculated ones, so their prefactors are only typical ones. On 919 calculated states, most of them outside that fit, it misses the free energy's thermal part by 12% on average (about 13-fold in a rate at 280 °C), and by far more with bulky ligands, so it's shifted to match a like calculated state where there is one. Where H₂ meets a precursor's fragment, the estimate for a top or an added product is instead the median of the like calculated ones, which misses those by 7% on average. Every site is taken to cover 0.2 nm², to match the calculated one, to ignore its neighbours and to trap each molecule that strikes it while it's empty. Desorption follows from that by detailed balance. “At once” marks a constant over kT/h, about 10¹³ s⁻¹, where this theory fails and no spread is given. A reaction's rate is how fast an unreacted site is converted for good, if that were its only reaction. A product can fall back until its by-product leaves, or until a further step uses it up, which is assumed to take a second. Only the time that a site spends unreacted is counted, so a rate can exceed that step's. The rate includes the wait for a molecule, so it can't exceed the collisions, and methods that all reach that limit may still differ on the barrier. Tunnelling, other conformers and a weakly bound molecule's free gliding are left out, so the spread isn't the whole error. These are single steps on an ideal face, and not rates of growth.", "celsius": [250, 400, 550], "pressures_Pa": {"co-reactant": 100}}, "surfaces": {"oxidised Co": {"is": "wurtzite CoO(0001) with 5.7 bridging OH per nm² (a model of cobalt's native oxide)", "note": "A real native oxide is disordered, has the metal beneath it, and is closer to Co(OH)₂ and rock-salt CoO, whose Co has six bonds. Wurtzite stands in for those because a rock-salt slab had several orbital states within about 0.1 eV, between which repeated runs differed. No Hubbard U is applied to Co.", "slab's_band_edges_from_the_vacuum_eV": {"r²SCAN+rVV10": {"highest_filled": -4.19, "lowest_empty": -3.25}, "HSE06-D3(BJ)": {"highest_filled": -5.26, "lowest_empty": -2.65}}}, "SiO₂": {"is": "amorphous SiO₂ with 4.1 OH per nm²", "note": "This is one patch of 1.5 nm² of one glass, whose sites differ from each other and from other patches'. It has strained small rings, and hollows about 5 Å deep.", "slab's_band_edges_from_the_vacuum_eV": {"r²SCAN+rVV10": {"highest_filled": -8.15, "lowest_empty": -1.93}, "HSE06-D3(BJ)": {"highest_filled": -9.09, "lowest_empty": -1.75}}}}, "precursor_on_the_clean_surfaces": {"SiO₂": {"cell": "1.45 nm², 101 atoms before the gas, 1×1 k-points and 540 eV", "whole_molecule": {"held_by": "2 hydrogen bonds between its O and the face's H", "shortest_distances_Å": {"its O to the face's H": 1.87}, "bader_charge_of_the_bound_molecule_e": 0.04, "binding_energy_eV": {"r²SCAN+rVV10": -0.89, "rev-vdW-DF2": -0.82, "optB88-vdW": -1.07, "HSE06-D3(BJ)": -1.15, "ωB97M-V": -0.86, "spread": "0.33 eV (37%)"}, "vibrations": "calculated", "desorption": {"log10_prefactor_per_second_at_400_C": 17.6, "log10_rate_constant_per_second": {"r²SCAN+rVV10": [10.3, 11.9, 12.9], "rev-vdW-DF2": [12.4, "at once"], "optB88-vdW": [8.6, 10.6, 11.8], "HSE06-D3(BJ)": [7.8, 11.4], "ωB97M-V": [10.6, 12.1, 13.1]}}}, "fastest_reaction_by_r²SCAN+rVV10_at_400_C": {"equation": "O–H* + MoO₂Br₂ → O–MoO₂Br* + HBr", "sort": "exchange of its Br with the face's O–H", "lengths_at_its_top_Å": {"O–H, parting": 1.15, "H–Br, forming": 1.75, "Mo–O, forming": 2.05}, "barrier_eV": {"r²SCAN+rVV10": 0.84, "rev-vdW-DF2": 0.97, "optB88-vdW": 1.07, "HSE06-D3(BJ)": 1.09, "ωB97M-V": 0.87, "spread": "0.25 eV (30%)"}, "reaction_energy_with_the_by_product_in_the_gas_eV": {"r²SCAN+rVV10": 0.16, "rev-vdW-DF2": 0.26, "optB88-vdW": 0.13, "HSE06-D3(BJ)": 0.12, "ωB97M-V": 0.05, "spread": "0.21 eV (131%)"}, "desorption_barrier_of_the_by_product_eV": {"r²SCAN+rVV10": 0.38, "rev-vdW-DF2": 0.34, "optB88-vdW": 0.39, "HSE06-D3(BJ)": 0.4, "ωB97M-V": 0.32, "spread": "0.08 eV (21%)"}, "vibrations": "calculated", "log10_prefactor_per_second_at_400_C": 12.6}, "other_reactions": [{"equation": "O–H* + MoO₂Br₂ → O–MoOBr₂(OH)*", "r²SCAN+rVV10": {"reaction_energy_eV": -0.39}, "notes_on_the_results": {"doubts": ["At 400 °C its product mostly falls back."]}}]}}, "co_reactant_on_the_clean_surface": {"oxidised Co": {"cell": "1.40 nm², 120 atoms before the gas, 1×1 k-points and 540 eV", "whole_molecule": {"held_by": "no bond or hydrogen bond, going by distances", "shortest_distances_Å": {"its H to the face's Co": 2.86}, "bader_charge_of_the_bound_molecule_e": -0.01, "binding_energy_eV": {"r²SCAN+rVV10": -0.11, "rev-vdW-DF2": -0.05, "optB88-vdW": -0.08, "HSE06-D3(BJ)": -0.12, "spread": "0.07 eV (64%)"}, "vibrations": "calculated", "desorption": {"log10_rate_constant_per_second": {"r²SCAN+rVV10": [12.9, 12.9, 12.9], "rev-vdW-DF2": ["at once", "at once", 13.2], "optB88-vdW": ["at once", 13.1, 13.0], "HSE06-D3(BJ)": [12.8, 12.8, 12.8], "spread": [null, null, 0.4]}}}, "fastest_reaction_by_r²SCAN+rVV10_at_400_C": {"equation": "OH* + H₂ → H* + H₂O (one of its paths)", "doubts": ["Some of these results are doubtful; see the notes after them."], "sort": "condensation of its H–H with the face's O–H group", "lengths_at_its_top_Å": {"H–H, parting": 0.81, "H–O, forming": 1.74, "Co–H, forming": 1.81}, "barrier_eV": {"r²SCAN+rVV10": 0.41, "rev-vdW-DF2": 0.33, "optB88-vdW": 0.36, "HSE06-D3(BJ)": 0.44, "spread": "0.11 eV (27%)"}, "top_eV": {"r²SCAN+rVV10": 0.3, "rev-vdW-DF2": 0.28, "optB88-vdW": 0.28, "HSE06-D3(BJ)": 0.32, "spread": "0.04 eV (13%)"}, "reaction_energy_with_the_by_product_in_the_gas_eV": {"r²SCAN+rVV10": 0.99, "rev-vdW-DF2": 0.51, "optB88-vdW": 0.64, "HSE06-D3(BJ)": 0.97, "spread": "0.48 eV (48%)"}, "desorption_barrier_of_the_by_product_eV": {"r²SCAN+rVV10": 1.15, "rev-vdW-DF2": 0.73, "optB88-vdW": 0.81, "HSE06-D3(BJ)": 1.19, "spread": "0.46 eV (40%)"}, "vibrations": "calculated and estimated", "notes_on_the_results": {"doubts": ["Its top has no imaginary vibration among the atoms that were moved, so it's very flat, or needs more of the face to move."]}}, "log10_rate_of_the_fastest_reaction_per_site_per_second": {"r²SCAN+rVV10": [-0.5, 0.8], "rev-vdW-DF2": [0.9, 1.8, 2.4], "optB88-vdW": [0.5, 1.6], "HSE06-D3(BJ)": [-2.5, -0.4, 0.9]}, "other_reactions": [{"equation": "H₂ → H* + H*", "r²SCAN+rVV10": {"top_eV": 0.29, "reaction_energy_eV": -0.16}, "notes_on_the_results": {"doubts": ["At 400 °C its product mostly falls back."]}}, {"equation": "OH* + H₂ → H* + H₂O (one of its paths)", "doubts": ["Some of these results are doubtful; see the notes after them."], "r²SCAN+rVV10": {"top_eV": 0.2, "reaction_energy_with_the_by_product_in_the_gas_eV": 1.33, "the_same_with_the_product_settled_to_a_lower_form_which_the_rates_do_not_use_eV": 0.99}, "notes_on_the_results": {"doubts": ["Its rate has the by-product leave before the product takes its settled form. If the two go together, the reaction may last more readily than its rate says, by up to 3.2 decades in r²SCAN+rVV10 at 250 °C."]}}]}}, "co_reactant_on_what_the_precursor_leaves_at_250_C": {"oxidised Co": {"cell": "1.40 nm², 125 atoms before the gas, 1×1 k-points and 540 eV", "whole_molecule": {"held_by": "no bond or hydrogen bond, going by distances", "shortest_distances_Å": {"its H to the face's Co": 2.82}, "bader_charge_of_the_bound_molecule_e": -0.01, "binding_energy_eV": {"r²SCAN+rVV10": -0.12, "rev-vdW-DF2": -0.06, "optB88-vdW": -0.1, "HSE06-D3(BJ)": -0.13, "spread": "0.07 eV (58%)"}, "vibrations": "calculated", "desorption": {"log10_prefactor_per_second_at_400_C": 12.7, "log10_rate_constant_per_second": {"r²SCAN+rVV10": [12.7, 12.7, 12.7], "rev-vdW-DF2": ["at once", 13.1, 13.0], "optB88-vdW": [12.8, 12.8, 12.8], "HSE06-D3(BJ)": [12.6, 12.6, 12.6], "spread": [null, 0.5, 0.4]}}}, "fastest_reaction_by_r²SCAN+rVV10_at_400_C": {"equation": "MoO₃Br* + H₂ → MoHO₃* + HBr", "sort": "transfer of its hydrogen to the fragment's Br", "lengths_at_its_top_Å": {"H–H, parting": 1.15, "H–Br, forming": 1.59, "Mo–H, forming": 1.8}, "barrier_eV": {"rev-vdW-DF2": 1.57, "optB88-vdW": 1.64, "HSE06-D3(BJ)": 1.66}, "desorption_barrier_of_the_by_product_eV": {"r²SCAN+rVV10": 0.21, "rev-vdW-DF2": 0.2, "optB88-vdW": 0.24, "HSE06-D3(BJ)": 0.22, "spread": "0.04 eV (19%)"}, "vibrations": "calculated", "log10_prefactor_per_second_at_400_C": 10.4}, "other_reactions": [{"equation": "MoO₃Br* + H₂ → MoHO₂Br(OH)*", "doubts": ["Some of these results are doubtful; see the notes after them."], "notes_on_the_results": {"doubts": ["At 400 °C its product mostly falls back.", "Its reaction energy is that of a lower form of the product, to which no way was calculated."]}}, {"equation": "MoO₃Br* + H₂ → (MoO₃Br·H₂)*, with its H–H bond parted", "doubts": ["Some of these results are doubtful; see the notes after them."], "notes_on_the_results": {"doubts": ["Another proposed path, which might be lower, came to nothing in DFT.", "The total spin changes on its way, and that crossing wasn't calculated.", "A path with a saddle 0.39 eV lower was passed over, for its poorer product or its other stages.", "Its reaction energy is that of a lower form of the product, to which no way was calculated."]}}]}, "SiO₂": {"cell": "1.45 nm², 104 atoms before the gas, 1×1 k-points and 540 eV", "whole_molecule": {"held_by": "no bond or hydrogen bond, going by distances", "shortest_distances_Å": {"its H to the face's H": 2.07}, "bader_charge_of_the_bound_molecule_e": 0.01, "binding_energy_eV": {"r²SCAN+rVV10": -0.13, "rev-vdW-DF2": -0.15, "optB88-vdW": -0.17, "HSE06-D3(BJ)": -0.17, "ωB97M-V": -0.14, "spread": "0.04 eV (31%)"}, "vibrations": "calculated", "desorption": {"log10_prefactor_per_second_at_400_C": 12.8, "log10_rate_constant_per_second": {"r²SCAN+rVV10": [12.7, 12.7, 12.7], "rev-vdW-DF2": [12.5, 12.6, 12.6], "optB88-vdW": [12.3, 12.4, 12.5], "HSE06-D3(BJ)": [12.3, 12.5, 12.5], "ωB97M-V": [12.6, 12.6, 12.7], "spread": [0.4, 0.3, 0.2]}}}, "fastest_reaction_by_r²SCAN+rVV10_at_400_C": {"equation": "MoO₂Br* + H₂ → MoHO₂* + HBr", "sort": "transfer of its hydrogen to the fragment's Br", "the_same_with_the_product_settled_to_a_lower_form_which_the_rates_do_not_use_eV": {"r²SCAN+rVV10": 1.07, "rev-vdW-DF2": 1.04, "optB88-vdW": 1.12, "HSE06-D3(BJ)": 0.94, "ωB97M-V": 0.86, "spread": "0.26 eV (24%)"}, "desorption_barrier_of_the_by_product_eV": {"r²SCAN+rVV10": 0.33, "rev-vdW-DF2": 0.3, "optB88-vdW": 0.32, "HSE06-D3(BJ)": 0.3, "ωB97M-V": 0.1, "spread": "0.23 eV (70%)"}, "vibrations": "calculated", "notes_on_the_results": {"doubts": ["Its energy rises all the way to its products, with no transition state."]}}, "other_reactions": [{"equation": "MoO₂Br* + H₂ → MoHOBr(OH)*", "doubts": ["Some of these results are doubtful; see the notes after them."], "notes_on_the_results": {"doubts": ["At 400 °C its product mostly falls back.", "Another proposed path, which might be lower, came to nothing in DFT."]}}]}}, "run_times": {"about": "Measured hours of all the calculations that this pair draws on, most of which other records share. A card is a GPU.", "programs": ["dft", "dft", "PET-MAD-S 1.6.0", "PET-OMat-S 1.0.0", "simple-dftd3 1.7"], "r²SCAN+rVV10": {"core_hours": 2020.46, "card_hours": 1.43}, "rev-vdW-DF2": {"core_hours": 39.27}, "optB88-vdW": {"core_hours": 45.24}, "HSE06-D3(BJ)": {"core_hours": 201.52, "card_hours": 0.23}, "ωB97M-V": {"core_hours": 31.94, "card_hours": 0.12}, "searches, and other runs": {"core_hours": 280.91, "card_hours": 0.36}}}